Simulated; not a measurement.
{"series": "Core levels after a step on α-cristobalite SiO₂(101) with 4.9 single silanols per nm²: first HfCp(NMe₂)₃ binds at O–H and loses NMe₂ as HNMe₂; and in this step NH₃ replaces the grafted group's L with NH₂, releasing HL", "what_changes": "which ligand L reacts", "about": "These values are gathered from the members' own records, and the series may have further members that aren't given here. A pair of members is compared in the methods that have both. The methods disagree on it if two put it in opposite orders, each by more than any stated margin, and it's otherwise too close to tell if one is within that margin. Signs are counted likewise. A percentage is null where the mean size is within the margin. Agreement between methods doesn't show that they're right.", "quantities": [{"quantity": "Hf 4f7/2 binding energy from the clean face's vacuum level, in eV", "methods_and_checks": ["Plane-wave PAW DFT in VASP 6.6.1, as the difference of total energies with and without a core hole, corrected on a surface for the hole's periodic images. Each functional takes the same structure, which r²SCAN+rVV10 in our DFT code relaxed, mostly from a learned potential's proposal. Each element's binding energies are tied to one measured line, so the functionals' agreement on their size shows little, and it's their changes between members that test them. The runs have a frozen core, and on our test molecules r²SCAN's 2p shifts of Al, Si, P and S were on average 6 to 7% larger than all-electron PySCF's, by up to 0.6 eV, and some metals' were off by as large a share or more. A small shift whose initial- and final-state parts nearly cancel can be off by a larger one. A member with unlike atoms of an element gives the sort that its note names. Unless the quantity names an element, that atom can be of another element from one member to the next, as the one that binds comes first. Outside metals each face has its own zero, its vacuum level, so a change of binding energy between faces includes that of their potentials, and spectra wouldn't show it as it stands. Members can differ in their site and coverage, and their own records have the known errors."], "members": [{"member": "Cp", "note": "4f7/2 of Hf in C4H14HfN3, bonded to 3 N, and to 2 O of the surface; its sort is unchecked against measurements", "r²SCAN": 21.08, "HSE06": 21.08, "PBEsol": 20.77}, {"member": "NMe₂", "note": "4f7/2 of Hf in C7H13HfN2, bonded to 2 N and 5 C, and to O of the surface; its own record has a doubt; its sort is unchecked against measurements", "r²SCAN": 21.72, "HSE06": 21.66, "PBEsol": 21.42}], "agreement": {"margin": 0.1, "all methods": {"on_each_member's_sign": {"agree": 2, "disagree": 0}, "on_each_pair's_order": {"agree": 1, "disagree": 0}}, "HSE06 against r²SCAN": {"on_each_member's_sign": {"agree": 2, "disagree": 0}, "on_each_pair's_order": {"agree": 1, "disagree": 0}, "mean_difference": -0.03, "mean_absolute_difference_as_percent_of_the_mean_size": 0.1, "mean_absolute_difference_in_changes_between_members_as_percent_of_their_mean_size": 9.4}, "PBEsol against r²SCAN": {"on_each_member's_sign": {"agree": 2, "disagree": 0}, "on_each_pair's_order": {"agree": 1, "disagree": 0}, "mean_difference": -0.305, "mean_absolute_difference_as_percent_of_the_mean_size": 1.4, "mean_absolute_difference_in_changes_between_members_as_percent_of_their_mean_size": 1.6}}}, {"quantity": "N 1s binding energy from the clean face's vacuum level, in eV", "methods_and_checks": ["Plane-wave PAW DFT in VASP 6.6.1, as the difference of total energies with and without a core hole, corrected on a surface for the hole's periodic images. Each functional takes the same structure, which r²SCAN+rVV10 in our DFT code relaxed, mostly from a learned potential's proposal. Each element's binding energies are tied to one measured line, so the functionals' agreement on their size shows little, and it's their changes between members that test them. The runs have a frozen core, and on our test molecules r²SCAN's 2p shifts of Al, Si, P and S were on average 6 to 7% larger than all-electron PySCF's, by up to 0.6 eV, and some metals' were off by as large a share or more. A small shift whose initial- and final-state parts nearly cancel can be off by a larger one. A member with unlike atoms of an element gives the sort that its note names. Unless the quantity names an element, that atom can be of another element from one member to the next, as the one that binds comes first. Outside metals each face has its own zero, its vacuum level, so a change of binding energy between faces includes that of their potentials, and spectra wouldn't show it as it stands. Members can differ in their site and coverage, and their own records have the known errors."], "members": [{"member": "Cp", "note": "1s of N in C4H14HfN3, bonded to 2 H and Hf; its sort is unchecked against measurements", "r²SCAN": 403.42, "HSE06": 403.46, "PBEsol": 403.46}, {"member": "NMe₂", "note": "1s of N in C7H13HfN2, bonded to 2 H and Hf; its own record has a doubt; its sort is unchecked against measurements", "r²SCAN": 403.8, "HSE06": 403.82, "PBEsol": 403.85}], "agreement": {"margin": 0.1, "all methods": {"on_each_member's_sign": {"agree": 2, "disagree": 0}, "on_each_pair's_order": {"agree": 1, "disagree": 0}}, "HSE06 against r²SCAN": {"on_each_member's_sign": {"agree": 2, "disagree": 0}, "on_each_pair's_order": {"agree": 1, "disagree": 0}, "mean_difference": 0.03, "mean_absolute_difference_as_percent_of_the_mean_size": 0.0, "mean_absolute_difference_in_changes_between_members_as_percent_of_their_mean_size": 5.3}, "PBEsol against r²SCAN": {"on_each_member's_sign": {"agree": 2, "disagree": 0}, "on_each_pair's_order": {"agree": 1, "disagree": 0}, "mean_difference": 0.045, "mean_absolute_difference_as_percent_of_the_mean_size": 0.0, "mean_absolute_difference_in_changes_between_members_as_percent_of_their_mean_size": 2.6}}}, {"quantity": "C 1s binding energy from the clean face's vacuum level, in eV", "methods_and_checks": ["Plane-wave PAW DFT in VASP 6.6.1, as the difference of total energies with and without a core hole, corrected on a surface for the hole's periodic images. Each functional takes the same structure, which r²SCAN+rVV10 in our DFT code relaxed, mostly from a learned potential's proposal. Each element's binding energies are tied to one measured line, so the functionals' agreement on their size shows little, and it's their changes between members that test them. The runs have a frozen core, and on our test molecules r²SCAN's 2p shifts of Al, Si, P and S were on average 6 to 7% larger than all-electron PySCF's, by up to 0.6 eV, and some metals' were off by as large a share or more. A small shift whose initial- and final-state parts nearly cancel can be off by a larger one. A member with unlike atoms of an element gives the sort that its note names. Unless the quantity names an element, that atom can be of another element from one member to the next, as the one that binds comes first. Outside metals each face has its own zero, its vacuum level, so a change of binding energy between faces includes that of their potentials, and spectra wouldn't show it as it stands. Members can differ in their site and coverage, and their own records have the known errors."], "members": [{"member": "Cp", "note": "1s of C in C4H14HfN3, bonded to 3 H and N; its sort is unchecked against measurements", "r²SCAN": 290.85, "HSE06": 290.87, "PBEsol": 290.84}, {"member": "NMe₂", "note": "1s of C in C7H13HfN2, bonded to 3 H and N; its own record has a doubt; its sort is unchecked against measurements", "r²SCAN": 291.2, "HSE06": 291.22, "PBEsol": 291.16}], "agreement": {"margin": 0.1, "all methods": {"on_each_member's_sign": {"agree": 2, "disagree": 0}, "on_each_pair's_order": {"agree": 1, "disagree": 0}}, "HSE06 against r²SCAN": {"on_each_member's_sign": {"agree": 2, "disagree": 0}, "on_each_pair's_order": {"agree": 1, "disagree": 0}, "mean_difference": 0.02, "mean_absolute_difference_as_percent_of_the_mean_size": 0.0, "mean_absolute_difference_in_changes_between_members_as_percent_of_their_mean_size": 0.0}, "PBEsol against r²SCAN": {"on_each_member's_sign": {"agree": 2, "disagree": 0}, "on_each_pair's_order": {"agree": 1, "disagree": 0}, "mean_difference": -0.025, "mean_absolute_difference_as_percent_of_the_mean_size": 0.0, "mean_absolute_difference_in_changes_between_members_as_percent_of_their_mean_size": 8.6}}}, {"quantity": "shift from the substrate's own line, of a surface atom that the species has changed, in eV", "methods_and_checks": ["Plane-wave PAW DFT in VASP 6.6.1, as the difference of total energies with and without a core hole, corrected on a surface for the hole's periodic images. Each functional takes the same structure, which r²SCAN+rVV10 in our DFT code relaxed, mostly from a learned potential's proposal. Each element's binding energies are tied to one measured line, so the functionals' agreement on their size shows little, and it's their changes between members that test them. The runs have a frozen core, and on our test molecules r²SCAN's 2p shifts of Al, Si, P and S were on average 6 to 7% larger than all-electron PySCF's, by up to 0.6 eV, and some metals' were off by as large a share or more. A small shift whose initial- and final-state parts nearly cancel can be off by a larger one. A member with unlike atoms of an element gives the sort that its note names. Unless the quantity names an element, that atom can be of another element from one member to the next, as the one that binds comes first. Outside metals each face has its own zero, its vacuum level, so a change of binding energy between faces includes that of their potentials, and spectra wouldn't show it as it stands. Members can differ in their site and coverage, and their own records have the known errors."], "members": [{"member": "Cp", "note": "1s of surface O bonded to Si, and to Hf of the species; its sort is unchecked against measurements", "r²SCAN": -1.53, "HSE06": -1.53, "PBEsol": -1.47}, {"member": "NMe₂", "note": "1s of surface O bonded to Si, and to Hf of the species; its own record has a doubt; its sort is unchecked against measurements", "r²SCAN": -1.22, "HSE06": -1.24, "PBEsol": -1.15}], "agreement": {"margin": 0.1, "all methods": {"on_each_member's_sign": {"agree": 2, "disagree": 0}, "on_each_pair's_order": {"agree": 1, "disagree": 0}}, "HSE06 against r²SCAN": {"on_each_member's_sign": {"agree": 2, "disagree": 0}, "on_each_pair's_order": {"agree": 1, "disagree": 0}, "mean_difference": -0.01, "mean_absolute_difference_as_percent_of_the_mean_size": 0.7, "mean_absolute_difference_in_changes_between_members_as_percent_of_their_mean_size": 6.5}, "PBEsol against r²SCAN": {"on_each_member's_sign": {"agree": 2, "disagree": 0}, "on_each_pair's_order": {"agree": 1, "disagree": 0}, "mean_difference": 0.065, "mean_absolute_difference_as_percent_of_the_mean_size": 4.7, "mean_absolute_difference_in_changes_between_members_as_percent_of_their_mean_size": 3.2}}}]}